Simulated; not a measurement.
{"formula": "RbSmMo2O8", "space_group": "Pbcn", "property": "point defect", "of": {"defect": "Mg on Sm's site"}, "method": {"name": "r²SCAN supercell at one k-point, searched from several starting structures in PBEsol, relaxed in VASP, given its energies by single points in our DFT code, corrected for its size, and set against HSE06's band edges", "program": "VASP 6.6.1 for the supercells' structures, with our DFT code for their energies, our DFT code for the band edges and the permittivity, and pydefect 0.10.1 for the correction", "known_error": "Twenty-four acceptors' levels were 0.26 eV from measured ones on average, and mostly too deep, and localised holes were up to 0.8 eV too deep; formation energies were 0.5 eV off for Schottky and Frenkel pairs, nearly all in halides, and a like calculation of neutral oxygen vacancies was 0.8 eV off. All those tests but the oxygen vacancies' had VASP's energies for the supercells, and not our DFT code's. The cells weren't relaxed again in our DFT code, which would usually change the energies only slightly. A capture's relaxation and emission peak are more sensitive to that."}, "notes": ["Charges from +1 to −1 were calculated, in a supercell of 96 atoms whose images lie 9.6 Å apart. There, at one mean-value k-point, away from Γ, VASP relaxed ten defect structures with PBEsol, and then, with r²SCAN, the best at each charge that the defect held. A relaxation stops, often at its first step in the second functional, once it is predicted to gain under 4 meV more in the first or 8 meV in the second, and that gain is counted. One that runs out of steps may have up to 50 meV left. The size correction (after Kumagai and Oba) uses a static permittivity taken as 6.3 to 10.8 by axis. In our DFT code's perturbation theory with r²SCAN a polar vibration is too near zero in frequency to fix the permittivity, and that vibration is taken as real and very soft.", "Aligned by the mean electrostatic potential, HSE06's valence-band top lies 0.71 eV below r²SCAN's, and its conduction-band bottom 0.36 eV above r²SCAN's, whose gap is 4.03 eV with the supercell's settings. The 4f electrons of Sm are held in the core, so any band edge, level or trapping that they would bring is left out. Unless it is said below, a deep level stays put while those edges move, so its depth changes by that edge's shift.", "This Mg has no valence electron left to give once the defect's charge is −1, so at +1 the further holes are on the host's atoms. Only the nearest neighbours are listed, so longer bonds may be left out. In such a compound of Mo, HSE06's gap may be too wide as well as too narrow, and the levels' depths err with it. The edges' error also passes into the formation energies of charged states, and of those with a shallow or localised carrier.", "The remaining notes are on the crystal's structure and ground state.", "Sm is calculated as trivalent, with its 4f electrons held in the core, so their moment and levels are left out. Its PAW file is pslibrary's, regenerated with an added f projector that was set by agreement with VASP.", "Sm's empty 4f level may really lie below the conduction band, and narrow the gap.", "The gap in r²SCAN is usually too narrow, unless a real 4f level lies inside it."], "caution": "The crystal's structure or ground state is in some doubt; see the notes after the results.", "structure": {"cell": {"a": 5.142, "b": 19.161, "c": 8.147}, "sites": [["Rb", "4c", 0, 0.2282, 0.25], ["Sm", "4c", 0, 0.9945, 0.25], ["Mo", "8d", 0.0208, 0.4011, 0.5134], ["O", "8d", 0.1017, 0.3174, 0.9783], ["O", "8d", 0.2253, 0.4037, 0.3393], ["O", "8d", 0.2473, 0.4641, 0.0019], ["O", "8d", 0.2369, 0.41, 0.6834]], "relaxed_in": "r²SCAN", "starting_structure": "a measured one from the Crystallography Open Database"}, "values": {"host_band_gap_eV": 5.11, "stable_charges": [1, 0, -1], "transition_levels": [{"charges": "+1/0", "above_valence_band_eV": null, "below_conduction_band_eV": null}, {"charges": "0/-1", "above_valence_band_eV": 1.57, "below_conduction_band_eV": 3.53, "kind": "hole localised at the defect"}], "formation_energy_with_fermi_level_at_valence_band_top_eV": {"+1": null, "0": 1.83, "-1": 3.41}, "formation_energy_with_fermi_level_in_mid_gap_eV": 0.85, "growth_for_these_energies": {"favours_the_defect": "most", "chemical_potentials_from_elements_at_0_K_eV": {"Mg": -5.4, "Sm": -9.12}, "in_equilibrium_with": ["O₂ gas at 1000 K and 1 bar", "solid MgMoO₄ from the Materials Project", "solid Rb₂Mo₃O₁₀ from the Materials Project", "solid Rb₂Mg₂Mo₃O₁₂ from the Materials Project"]}, "unpaired_electrons_outside_4f_shells": {"+1": null, "0": 1, "-1": 0}, "capture_of_a_carrier": {"charge_before": 0, "captures": "electron", "zero_phonon_line_eV": 3.53, "relaxation_energy_eV": 1.48, "mean_phonon_energy_meV": 61, "huang_rhys_factor": null, "classical_barrier_to_nonradiative_capture_eV": 0.71, "emission_peak_if_radiative_eV": 2.05, "emission_width_at_300_K_eV": 0.78}}, "ground_state": {"method": "r²SCAN", "program": "our DFT code", "energy_above_hull_meV_per_atom": 0, "magnetic_order_without_4f_moments": "none"}, "notes_on_the_results": {"notes": ["The formation energies and levels are from single points in our DFT code with r²SCAN, at the same k-point, on the structures that VASP relaxed: the perfect cell's and the defect's at charges of +1, 0 and −1, and also as the trapped hole distorts it. The elements' energies are our DFT code's too, as the chemical potentials are. The structures, the spins, the orbitals that decide which states count and the relaxation that follows a capture are VASP's. So are r²SCAN's own gap and band edges above, and the energy by which the perfect crystal traps a carrier, which therefore compares only roughly with the energies here. Our DFT code holds the 4f electrons of Sm in the core too, with an f projector that was set by agreement with VASP.", "The level (+1/0) isn't settled, since if the localised hole comes out too deep, it comes out too near the valence band. At the level (0/−1) the hole is localised on a single O (one with 1 Mg and 1 Mo neighbours). Its energy is taken from the orbital that it empties, in the distorted cell with that orbital filled, since r²SCAN would spread it out, and moves with the valence-band top from r²SCAN to HSE06.", "At a charge of −1, it has 6 O at 2.07 to 2.28 Å, where Sm had 8 O at 2.34 to 2.55 Å (of which 2 O are now 3.08 to 3.21 Å away), and lies 0.4 Å off the site. At a charge of +1, it has 6 O at 2.00 to 2.24 Å, where Sm had 8 O at 2.34 to 2.55 Å (of which 2 O are now 3.51 Å away), and lies 0.5 Å off the site, and 8 O atoms have moved 0.7 to 0.9 Å off their sites, and two O have formed a bond of 1.53 Å. At a charge of 0 the defect has the localised hole. 62% of its orbital is on one O, with 26% in all on two more O nearby. The first O's bond to Mo, of 1.76 Å, lengthens by 0.14 Å, and its bond to Mg, of 2.07 Å, lengthens by 0.14 Å. The angle between those two bonds opens from 124° to 140°.", "At a charge of 0 the defect can capture an electron from the conduction-band bottom, which frees 3.53 eV. The atoms then move, and give 1.48 eV to phonons, so the emission peaks at 2.05 eV. Of that relaxation, 0.28 eV is the correction for the cell's size, mostly for the ions' polarisation beyond it. The motion and its forces are only those within the cell. By the forces that set off that motion, the phonons' mean energy is 61 meV, and so the Huang–Rhys factor is 24. That makes the band 0.71 eV wide at half its height in the cold, and 0.78 eV at 300 K. The two states' parabolas cross 0.71 eV up, which is the classical barrier to capture without light. Any error in HSE06's gap passes into these energies. Stiff modes rule the phonons' mean energy, and far softer ones may rule the atoms' motion, so that Huang–Rhys factor can't be trusted. The electron is taken from its band's edge, though by this method it first traps itself in this crystal, by 0.74 eV, which would lower the zero-phonon line by as much. In our tests in GaN, this method's emission peaks were 0.15 to 0.9 eV too low.", "By this method a hole also traps itself in the perfect crystal, by 0.86 eV, so no more than the rest of its depth binds it to the defect.", "O₂ is taken as no richer than at 1000 K and 1 bar, and all else is at 0 K. With the Fermi level less than 1.70 eV below the conduction-band bottom its energy is below zero, so it would form until it had pushed the Fermi level back.", "With two or more holes, this defect may have a lower structure than the search found, since two O atoms can then bond, and not every pair was tried. So the values that this is likeliest to change aren't given, and the others are for the structures that were found.", "The remaining notes are on the crystal's structure and ground state.", "Learned potentials relaxed some other structures of this formula and put them higher, and DFT didn't calculate them, so one may still be lower."]}, "run_times": {"this_property": ["Our DFT code, r²SCAN single point (48 atoms, 12 k-points): 25 s on 4 vCPUs (Intel Xeon).", "Our DFT code, HSE06 single point with band energies (48 atoms, 8 k-points, bands at 1 k-point): 2.6 min on 32 vCPUs (Intel Xeon).", "Our DFT code, r²SCAN single point with band energies (48 atoms, 24 k-points, bands at 4 k-points): 14 s on 16 vCPUs (AMD EPYC).", "Our DFT code, r²SCAN DFPT Γ-point phonons, permittivity and Born charges with their ground state (48 atoms, 12 k-points): 37 min on 16 vCPUs (Intel Xeon).", "pydefect, finite-size charge corrections, 27 runs: 2 to 5 s each on 4 vCPUs, summing to 91 s.", "Our DFT code, r²SCAN single point, 5 runs (96 atoms, 1 k-point): from 15 s (charged cell) to 42 s (spin-polarised) on 16 vCPUs (Intel Xeon), summing to 1.9 min.", "Our DFT code, r²SCAN single point with band energies (48 atoms, 24 k-points, bands at 12 k-points): 78 s on 16 vCPUs (Intel Xeon).", "Its runs, timed or not, include those on the perfect crystal, and any on an element, but not those behind its hull of competing phases."]}}